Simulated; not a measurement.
{"formula": "AuIrS2", "space_group": "R-3m", "property": "dielectric response", "method": {"name": "r²SCAN perturbation theory, at 0 K", "program": "dft", "known_error": "In our tests against measurements, in r²SCAN, electronic permittivities over 5, in transition metals' compounds, were typically 16% too high (12 crystals), and static ones under 20 in those compounds were 13% off (10, mostly measured at room temperature)."}, "notes": ["In our tests on crystals that have gaps under 1.5 eV and no Pb or Bi, the electronic permittivity was up to 40% off.", "The indices and the reflectance, at normal incidence, hold well below the gap and above the vibrations, and the polarisability is by Clausius and Mossotti's relation. A single permittivity is a mean over directions, and the single index and the reflectance follow from the mean electronic permittivity. The principal indices are listed lowest first, and the birefringence is their spread.", "Tensors have x along a and y in the plane of a and b, and a Born tensor is that of the atom at its site's listed position, with a row for each direction of the field.", "The listed frequencies are harmonic, at Γ and transverse, with each degenerate set given once. Stability away from Γ wasn't calculated.", "The values leave out spin–orbit coupling.", "The remaining notes are on the crystal's structure and ground state.", "The gap in r²SCAN is typically 20 to 30% too narrow, by our tests."], "caution": "Some of these results are doubtful; see the notes after them.", "values": {"static_permittivity": 11.1, "electronic_permittivity": 10.8, "ionic_permittivity": 0.29, "refractive_index": 3.29, "principal_refractive_indices": [3.241, 3.241, 3.379], "birefringence": 0.137, "reflectance_below_the_gap": 0.285, "electronic_polarisability_Å3_per_formula_unit": 14.1, "static_permittivity_tensor": [[10.8, 0, 0], [0, 10.8, 0], [0, 0, 11.8]], "electronic_permittivity_tensor": [[10.5, 0, 0], [0, 10.5, 0], [0, 0, 11.4]], "born_charges_e": [{"site": "Au", "mean": -0.2, "tensor": [[-0.54, 0, 0], [0, -0.54, 0], [0, 0, 0.5]]}, {"site": "Ir", "mean": -0.21, "tensor": [[0.42, 0, 0], [0, 0.42, 0], [0, 0, -1.46]]}, {"site": "S", "mean": 0.2, "tensor": [[0.06, 0, 0], [0, 0.06, 0], [0, 0, 0.48]]}], "infrared_active_frequencies_cm-1": [80, 153, 378, 409], "permittivity_that_each_adds": [0.18, 0.09, 0.0, 0.02], "other_optical_frequencies_cm-1": [327, 458], "highest_polar_longitudinal_frequency_cm-1": 410}, "structure": {"cell": {"a": 3.582, "c": 20.759}, "sites": [["Au", "3a", 0, 0, 0], ["Ir", "3b", 0, 0, 0.5], ["S", "6c", 0, 0, 0.1109]], "relaxed_in": "r²SCAN", "starting_structure": "a calculated one from the Open Quantum Materials Database"}, "ground_state": {"method": "r²SCAN", "program": "dft", "energy_above_hull_meV_per_atom": 0, "magnetic_order": "none"}, "notes_on_the_results": {"notes": ["The k-mesh may be coarse for the vibrations. It wasn't refined further, since a small error in their forces would change the static permittivity by under 4%.", "Of the 0.29 that the ions add to the mean permittivity, 0.18 comes from the vibration at 80 cm⁻¹ (kinetic energy 56% Au and 38% Ir) and 0.09 from that at 153 cm⁻¹ (51% Ir and 49% Au). The polar vibrations' mean frequency, weighted by what each adds and taken over inverse squares, is 96 cm⁻¹.", "The lowest optical vibration's kinetic energy is 56% Au and 38% Ir, and the highest one's 100% S.", "The structure's symmetry forbids piezoelectricity."]}, "run_times": {"this_property": ["r²SCAN DFPT Γ-point phonons, permittivity and Born charges with their ground state (4 atoms, 242 k-points, further k-points of its own for the field's response): 30 s on 4 vCPUs (AMD EPYC)."]}}